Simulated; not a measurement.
{"formula": "Hg4CdS5", "space_group": "P3m1", "property": "piezoelectric response", "method": {"name": "r²SCAN+rVV10, from the Berry phases and stresses of strained cells, the Born charges and the vibrations at Γ, at 0 K, with the response to a field in r²SCAN", "program": "dft", "known_error": "In our tests of r²SCAN on three crystals like wurtzite, d₃₃ was 2 to 20% from the measured one, and a soft crystal's coefficients, or those whose electrons' and atoms' parts largely cancel, can be much further off."}, "notes": ["The coefficients are the independent ones of one domain, in Voigt's notation, with x along a and y in the plane of a and b. e is for a held strain, and d for a free crystal.", "The values leave out spin–orbit coupling."], "caution": "Some of these results are doubtful; see the notes after them.", "values": {"largest_longitudinal_e_C_per_m2": null, "largest_longitudinal_d_pC_per_N": null, "largest_shear_d_pC_per_N": null, "size_of_hydrostatic_d_pC_per_N": null, "largest_longitudinal_g_mV_m_per_N": null, "largest_thickness_coupling_k2_percent": null, "largest_shear_thickness_coupling_k2_percent": null, "largest_clamped_film_e31f_C_per_m2": null, "largest_harvesting_figure_GPa": null, "e_C_per_m2": null, "d_pC_per_N": null}, "structure": {"cell": {"a": 4.165, "c": 33.946}, "sites": [["Hg", "1a", 0, 0, 0], ["Hg", "1a", 0, 0, 0.1988], ["Hg", "1a", 0, 0, 0.3979], ["Hg", "1a", 0, 0, 0.5987], ["Hg", "1a", 0, 0, 0.7994], ["Hg", "1b", "1/3", "2/3", 0.4984], ["Hg", "1b", "1/3", "2/3", 0.6991], ["Hg", "1b", "1/3", "2/3", 0.8998], ["Cd", "1b", "1/3", "2/3", 0.1], ["Cd", "1b", "1/3", "2/3", 0.2989], ["S", "1a", 0, 0, 0.1235], ["S", "1a", 0, 0, 0.3225], ["S", "1a", 0, 0, 0.5233], ["S", "1a", 0, 0, 0.724], ["S", "1a", 0, 0, 0.9247], ["S", "1b", "1/3", "2/3", 0.025], ["S", "1b", "1/3", "2/3", 0.224], ["S", "1b", "1/3", "2/3", 0.423], ["S", "1b", "1/3", "2/3", 0.6237], ["S", "1b", "1/3", "2/3", 0.8244]], "relaxed_in": "r²SCAN+rVV10", "starting_structure": "a calculated one from the Alexandria database"}, "ground_state": {"method": "r²SCAN+rVV10", "program": "dft", "energy_above_hull_meV_per_atom": 36, "magnetic_order": "none"}, "notes_on_the_results": {"notes": ["The numbers that follow are only as calculated, and are too unsure to count as results. In r²SCAN+rVV10 the gap is only 0.07 eV, under our limit of 0.1 eV, below which the response to a field may not be converged.", "Piezoelectric stress coefficients, with x along a and y in the plane of a and b: e₁₅ = 0.31, e₂₂ = 0.02, e₃₁ = 0.42 and e₃₃ = −0.68 C/m². Strain coefficients, for a free crystal, as calculated but too unsure to count: d₁₅ = 28.0, d₂₂ = 0.6, d₃₁ = 8.9 and d₃₃ = −16.7 pC/N.", "Elastic constants, with the atoms free and no field: C₁₁ = 81.4, C₁₂ = 55.8, C₁₃ = 47.9, C₃₃ = 92.0, C₄₄ = 11.2 and C₁₄ = −0.1 GPa.", "The longitudinal e is largest in size along c, at −0.68 C/m². Of that, +0.95 comes from the electrons with the atoms held, and −1.63 from the atoms' shifts, to which the vibration at 179 cm⁻¹ (83% S, by kinetic energy) gives −1.56.", "A plate's most nearly longitudinal thickness vibration has a coupling k² of up to 3.2%, with the plate's normal along c. Along it, the static permittivity with the cell held is 17.2, and the stiffness against stretching is 92 GPa. A shear thickness vibration's k² is up to 7.8%, with the normal along (x, y, z) = (0.00, 0.51, 0.86). Its motion is along (x, y, z) = (0.00, 0.91, −0.42), with an e of 0.48 C/m² in size and a stiffness at zero field of 17.0 GPa. The static permittivity along that normal is 17.8.", "In a film that its substrate holds in the plane, the transverse coefficient e₃₁,f, which is the charge on its faces for a stretch in the plane, is up to 0.78 C/m² in size, with the film's normal along c. With that normal, e₃₁,f is +0.78 C/m² for any stretch in the plane. Of the +0.78, −0.95 comes from the electrons with the atoms held, and +1.73 from the atoms' shifts, to which the vibration at 179 cm⁻¹ (83% S, by kinetic energy) gives +1.65. The harvesting figure e₃₁,f²/ε is up to 3.9 GPa, with the normal along c, where the film's relative permittivity is 17.8.", "In size, the largest longitudinal d is 16.7 pC/N, along c. The largest voltage coefficient g of a plate with electrodes on its faces, which is d over the free crystal's permittivity, both along its normal, is 97.6 mV m/N, along c. The largest shear coefficient of any cut is 28.0 pC/N in size, with the field along any direction normal to c, and the shear in a plane that contains the field. The hydrostatic coefficient, which is the polarisation that an equal pressure on all sides gives, is 1.1 pC/N in size. For a field along the polar axis, in whichever sense gives the larger result, the least of the three principal strain coefficients is −8.9 pC/N.", "The remaining notes are on the crystal's structure and ground state.", "In r²SCAN+rVV10, a gap as narrow as this crystal's is often half the real one, or less."]}, "run_times": {"this_property": ["r²SCAN+rVV10 finite-difference Γ-point phonons with their ground state (20 atoms, 144 k-points): 14 min on 16 vCPUs (AMD EPYC).", "r²SCAN DFPT permittivity and Born charges with their ground state (20 atoms, 144 k-points, 441-point k-mesh for the density and further k-points of its own for the field's response): 4.5 min on 16 vCPUs (AMD EPYC).", "r²SCAN+rVV10 single point with Berry-phase polarisation, 5 runs (20 atoms, 242 k-points): 4.7 to 8.8 min each on 16 vCPUs (AMD EPYC), summing to 33 min.", "Together these used 14 vCPU-hours."]}}